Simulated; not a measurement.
{"material": "amorphous SiO₂/largely crystalline HfO₂ with an oxide layer of 50% Hg and 50% Zr", "family": "dipole layers between amorphous silica and largely crystalline hafnia", "design": {"dopant": "Zr", "codopant": "Hg", "share": 50}, "added_cations_1e14_per_cm2": {"Hg": 3.63, "Zr": 3.63}, "method": "Learned potentials made this structure. NEP89 quenched the two films, and PET-MAD relaxed them, and then, with every mass set to 25 u, melted the middle of the stack at 5000 K, held it at 3200 K for 4.5 ps, cooled it to 1400 K in 9 ps and then to 100 K, and relaxed it. r²SCAN at 500 eV (PAW, Γ point, dipole correction) then relaxed it for up to 12 steps, towards 0.12 eV/Å. Atoms tagged 0 stayed where the potentials put them, and those tagged 2 moved as one body. The undoped stacks' and crystalline oxides' values were calculated beforehand in the DFT code, with the same PAW files. A threshold shift is the vacuum step of a blank, which is the same stack with a layer of HfO₂, less this stack's.", "check_against_measurements": "This method missed its check: for six elements, differences between mean shifts were 0.32 V off, where 0.25 was allowed and predicting no change gives 0.44. That supports a large change's direction, and not its size. The other quantities are unchecked. No measured shift was compared for Hg. No measured shift was compared for Zr.", "limits": "There is no silicon channel, gate metal or fixed charge, and the layer was put at the interface by hand. The potentials have no explicit long-range electrostatics. PET-MAD's energies favour large dipoles more than r²SCAN's do, so it probably exaggerates differences between layers. The slab's free faces can set its gap. The melt's height is fixed by an assumed volume for each oxide, which the added thickness mostly repeats.", "note": "This is one small glass. Its step scatters from glass to glass by 0.6 to 1.2 V, depending on the layer, so only the mean of many is a prediction. A state's shares are as the DFT code divides it among the atoms, and another division would give other shares.", "zero_of_the_shifts": "The blank only adds HfO₂ to HfO₂, which should shift nothing, yet its vacuum step lies 0.26 ± 0.05 V from that of the stack with no layer, for an unknown cause. So the zero of these shifts is unsure by about that much, and those from the blank were mostly more negative than the measured ones.", "r2SCAN": {"vacuum_step_hafnia_less_silica_eV": -1.751, "slab_gap_eV": 2.812, "highest_filled_state_shares": {"Si": 0.01, "O": 0.88, "Hf": 0.01, "Hg": 0.08, "Zr": 0.02}, "lowest_empty_state_shares": {"Si": 0.01, "O": 0.51, "Hf": 0.05, "Hg": 0.39, "Zr": 0.04}, "threshold_shift_V": 0.899, "largest_force_left_eV_per_angstrom": 0.092, "dopants": {"Hg": {"effective_coordination_number": 2.32, "oxygen_bond_angstrom": 2.055, "share_of_its_oxygens_on_Si": 0.38, "share_of_its_oxygens_on_Hf": 0.25}, "Zr": {"effective_coordination_number": 4.73, "oxygen_bond_angstrom": 2.046, "share_of_its_oxygens_on_Si": 0.24, "share_of_its_oxygens_on_Hf": 0.53}}, "Si_O_Si_bridges": 43, "oxygens_on_one_Si": 10, "O_O_bonds": 0}, "structure_from_the_learned_potentials": {"cell_angstrom": [10.5, 10.5, 29.0], "elements": "Si O Si O O O O O O Si O O O O Si Si O Si O Si O O O O Si O Si Si O O Si O O Si Si Si O O O Si O Si O O O Si Si Si Si O O O O O O O O O O O Si Si O O Si O O Si O O O O O O O Hf Hf O O Hf O O O Hf O O Hf O Hf O O Hf O Hf O O Hf Hf O O Hf O O Hf O O O O Hf Hf Hf O O O O O Hf O Hf O O O O O O O O Hf Hf O O O Hf Hf Hf O O O O O O Hf Hf O Hg O O O O Zr Zr O O O Hg Zr O Hg O Zr O O Hg O", "tags": "00010100001101010001111001111001111101100101001000011001000111011110001111212111112121212121211111221211212122221112212222211211122122121222122211111111111111111111", "positions_angstrom": [[9.522, 5.212, 6.332], [1.116, 10.161, 7.543], [8.882, 2.516, 6.326], [2.208, 9.732, 11.625], [2.77, 6.05, 5.5], [1.1, 1.568, 15.4], [8.828, 3.955, 5.549], [6.67, 3.954, 8.898], [2.35, 8.626, 5.618], [1.227, 9.735, 5.953], [3.98, 3.696, 15.528], [9.651, 5.886, 12.679], [7.623, 1.512, 6.058], [4.63, 8.347, 9.932], [9.323, 7.994, 6.272], [3.371, 4.415, 9.118], [2.025, 3.406, 5.238], [4.542, 7.228, 8.783], [2.175, 1.933, 7.288], [3.111, 0.389, 10.963], [8.773, 1.298, 10.414], [0.527, 1.746, 9.236], [2.779, 1.831, 11.558], [5.944, 7.46, 7.964], [6.15, 8.318, 6.584], [4.668, 0.088, 11.191], [9.381, 7.311, 12.013], [10.152, 8.029, 9.376], [2.843, 0.392, 9.369], [8.635, 5.38, 7.7], [1.447, 2.0, 5.831], [7.024, 9.72, 10.337], [6.246, 2.146, 10.784], [6.78, 8.56, 13.427], [9.941, 2.427, 10.242], [1.906, 3.195, 11.617], [1.71, 0.561, 5.11], [4.27, 3.106, 9.292], [5.686, 8.42, 12.229], [3.375, 7.465, 6.068], [9.518, 6.581, 5.49], [10.425, 0.891, 16.313], [7.717, 8.217, 6.164], [4.226, 5.78, 9.458], [3.365, 7.484, 7.694], [2.111, 4.739, 6.214], [1.567, 8.253, 11.501], [8.258, 4.146, 8.675], [6.875, 0.624, 7.225], [3.033, 4.495, 7.509], [9.944, 7.774, 7.778], [6.848, 10.084, 13.95], [0.322, 2.78, 11.559], [5.924, 9.937, 6.677], [8.842, 2.826, 7.923], [9.689, 9.527, 9.778], [4.935, 7.755, 5.613], [0.576, 4.932, 6.712], [10.242, 9.147, 5.584], [1.196, 7.884, 9.924], [8.349, 10.401, 9.681], [5.801, 2.656, 9.35], [5.98, 1.523, 8.217], [9.227, 7.106, 10.378], [5.554, 9.29, 10.882], [9.155, 3.885, 10.024], [8.149, 8.024, 12.763], [1.67, 0.915, 8.44], [10.326, 1.927, 5.954], [8.086, 10.448, 8.07], [2.256, 4.191, 10.32], [2.406, 7.164, 12.324], [5.347, 5.682, 16.501], [10.003, 7.171, 15.27], [1.406, 4.661, 23.885], [5.196, 10.292, 18.479], [8.412, 6.106, 22.355], [4.41, 3.284, 18.901], [5.473, 4.874, 13.275], [10.355, 7.734, 19.776], [0.53, 4.526, 15.172], [1.339, 0.951, 20.283], [6.654, 2.27, 21.879], [10.282, 2.12, 19.635], [1.4, 2.218, 23.823], [6.968, 4.12, 18.969], [3.155, 3.513, 23.462], [1.348, 6.157, 20.215], [6.656, 3.52, 23.466], [8.033, 5.055, 16.169], [4.909, 9.912, 23.882], [3.051, 1.988, 19.736], [10.153, 7.513, 21.864], [3.154, 7.307, 19.647], [6.269, 7.498, 14.554], [1.645, 8.564, 19.324], [6.557, 7.53, 19.748], [1.054, 4.899, 18.532], [6.659, 10.24, 22.069], [8.412, 9.918, 23.88], [6.611, 2.33, 19.637], [3.159, 4.984, 22.07], [8.911, 1.028, 15.785], [5.693, 7.802, 16.409], [10.156, 10.239, 22.058], [1.54, 3.404, 19.75], [3.154, 2.263, 21.874], [7.153, 7.053, 17.852], [4.91, 0.855, 22.36], [10.159, 8.767, 23.448], [1.407, 0.852, 22.347], [10.148, 2.267, 21.868], [6.571, 9.428, 19.634], [6.253, 2.352, 15.249], [8.396, 6.499, 20.129], [8.408, 2.225, 23.831], [4.91, 6.102, 22.358], [0.029, 1.419, 17.835], [3.161, 8.765, 23.452], [6.67, 7.518, 21.873], [3.163, 7.512, 21.869], [3.161, 10.236, 22.061], [4.903, 4.664, 23.89], [4.944, 1.1, 20.237], [6.512, 1.247, 17.954], [1.409, 7.47, 23.817], [7.58, 9.001, 16.317], [8.27, 5.301, 18.156], [2.025, 3.28, 15.049], [8.419, 7.474, 23.83], [6.658, 4.991, 22.076], [4.624, 8.21, 18.474], [8.407, 0.859, 22.353], [1.408, 6.098, 22.351], [3.986, 4.484, 17.394], [4.902, 2.22, 23.836], [8.398, 1.52, 20.148], [4.914, 7.471, 23.828], [8.408, 4.668, 23.887], [10.158, 4.985, 22.066], [4.94, 6.39, 20.278], [6.664, 8.768, 23.458], [10.155, 3.514, 23.458], [1.41, 9.912, 23.873], [1.59, 7.363, 15.082], [2.049, 3.817, 17.145], [2.209, 3.776, 13.087], [3.448, 7.952, 15.764], [7.941, 4.003, 13.848], [6.952, 0.575, 15.712], [9.382, 5.278, 14.541], [5.284, 9.87, 16.494], [0.138, 8.318, 12.277], [9.743, 3.967, 18.726], [7.184, 3.127, 12.212], [6.156, 4.304, 15.019], [3.295, 0.592, 18.3], [4.019, 6.066, 12.692], [9.343, 9.001, 18.755], [9.308, 8.39, 16.858], [0.256, 9.756, 16.331], [2.862, 5.989, 18.164], [2.526, 9.572, 16.948], [10.162, 6.526, 18.047]]}, "structure_after_r2SCAN": {"cell_angstrom": [10.5, 10.5, 29.0], "elements": "Si O Si O O O O O O Si O O O O Si Si O Si O Si O O O O Si O Si Si O O Si O O Si Si Si O O O Si O Si O O O Si Si Si Si O O O O O O O O O O O Si Si O O Si O O Si O O O O O O O Hf Hf O O Hf O O O Hf O O Hf O Hf O O Hf O Hf O O Hf Hf O O Hf O O Hf O O O O Hf Hf Hf O O O O O Hf O Hf O O O O O O O O Hf Hf O O O Hf Hf Hf O O O O O O Hf Hf O Hg O O O O Zr Zr O O O Hg Zr O Hg O Zr O O Hg O", "tags": "00010100001101010001111001111001111101100101001000011001000111011110001111212111112121212121211111221211212122221112212222211211122122121222122211111111111111111111", "positions_angstrom": [[9.522, 5.212, 6.332], [1.116, 10.161, 7.543], [8.882, 2.516, 6.326], [2.14, 9.759, 11.613], [2.77, 6.05, 5.5], [1.242, 1.401, 15.386], [8.828, 3.955, 5.549], [6.67, 3.954, 8.898], [2.35, 8.626, 5.618], [1.227, 9.735, 5.953], [4.027, 3.539, 15.5], [9.719, 5.775, 12.63], [7.623, 1.512, 6.058], [4.617, 8.364, 9.914], [9.323, 7.994, 6.272], [3.368, 4.422, 9.112], [2.025, 3.406, 5.238], [4.542, 7.228, 8.783], [2.175, 1.933, 7.288], [3.095, 0.381, 10.968], [8.772, 1.296, 10.412], [0.527, 1.742, 9.235], [2.779, 1.835, 11.55], [5.944, 7.46, 7.964], [6.15, 8.318, 6.584], [4.636, 0.045, 11.258], [9.434, 7.208, 11.986], [10.153, 8.021, 9.373], [2.855, 0.4, 9.367], [8.635, 5.38, 7.7], [1.447, 2.0, 5.831], [7.001, 9.737, 10.337], [6.21, 2.108, 10.76], [6.819, 8.446, 13.391], [9.944, 2.424, 10.242], [1.909, 3.199, 11.602], [1.71, 0.561, 5.11], [4.266, 3.114, 9.282], [5.727, 8.351, 12.191], [3.375, 7.465, 6.068], [9.518, 6.581, 5.49], [10.534, 0.755, 16.283], [7.717, 8.217, 6.164], [4.232, 5.781, 9.457], [3.365, 7.484, 7.694], [2.111, 4.739, 6.214], [1.589, 8.243, 11.47], [8.258, 4.146, 8.675], [6.875, 0.624, 7.225], [3.033, 4.495, 7.509], [9.944, 7.774, 7.778], [6.917, 9.963, 13.93], [0.327, 2.776, 11.559], [5.924, 9.937, 6.677], [8.842, 2.826, 7.923], [9.661, 9.502, 9.8], [4.935, 7.755, 5.613], [0.576, 4.932, 6.712], [10.242, 9.147, 5.584], [1.202, 7.899, 9.894], [8.338, 10.397, 9.685], [5.792, 2.659, 9.334], [5.98, 1.523, 8.217], [9.256, 7.053, 10.353], [5.544, 9.276, 10.887], [9.164, 3.88, 10.016], [8.187, 7.88, 12.754], [1.67, 0.915, 8.44], [10.326, 1.927, 5.954], [8.086, 10.448, 8.07], [2.245, 4.192, 10.304], [2.528, 7.197, 12.213], [5.356, 5.586, 16.464], [10.127, 7.01, 15.268], [1.471, 4.605, 23.871], [5.276, 10.199, 18.454], [8.476, 6.05, 22.341], [4.439, 3.167, 18.798], [5.415, 4.747, 13.257], [10.411, 7.667, 19.759], [0.384, 4.175, 15.04], [1.406, 0.886, 20.266], [6.719, 2.214, 21.865], [10.357, 2.041, 19.589], [1.464, 2.162, 23.808], [7.031, 4.014, 18.956], [3.22, 3.458, 23.447], [1.396, 6.084, 20.207], [6.721, 3.464, 23.452], [8.046, 4.971, 16.152], [4.974, 9.856, 23.868], [3.127, 1.892, 19.716], [10.218, 7.457, 21.85], [3.217, 7.233, 19.633], [6.289, 7.383, 14.512], [1.699, 8.483, 19.319], [6.618, 7.442, 19.74], [1.098, 4.852, 18.513], [6.724, 10.184, 22.054], [8.477, 9.862, 23.866], [6.696, 2.218, 19.611], [3.224, 4.928, 22.056], [9.022, 0.866, 15.744], [5.772, 7.686, 16.382], [10.221, 10.184, 22.044], [1.637, 3.312, 19.643], [3.219, 2.207, 21.86], [7.175, 6.928, 17.847], [4.974, 0.799, 22.346], [10.224, 8.711, 23.434], [1.472, 0.796, 22.333], [10.213, 2.211, 21.854], [6.625, 9.337, 19.625], [6.358, 2.236, 15.25], [8.458, 6.416, 20.114], [8.472, 2.169, 23.817], [4.974, 6.047, 22.344], [0.111, 1.328, 17.794], [3.225, 8.71, 23.438], [6.734, 7.462, 21.859], [3.228, 7.456, 21.855], [3.226, 10.18, 22.047], [4.968, 4.608, 23.876], [5.021, 1.02, 20.212], [6.61, 1.131, 17.936], [1.474, 7.414, 23.803], [7.662, 8.832, 16.27], [8.314, 5.197, 18.129], [2.049, 3.161, 14.993], [8.484, 7.418, 23.816], [6.723, 4.935, 22.062], [4.672, 8.132, 18.455], [8.472, 0.803, 22.339], [1.473, 6.042, 22.337], [3.995, 4.39, 17.325], [4.967, 2.165, 23.821], [8.479, 1.434, 20.13], [4.979, 7.415, 23.814], [8.473, 4.613, 23.872], [10.223, 4.929, 22.052], [4.996, 6.321, 20.274], [6.729, 8.712, 23.444], [10.219, 3.458, 23.443], [1.475, 9.856, 23.858], [1.669, 7.229, 15.166], [2.017, 3.905, 16.982], [2.25, 3.787, 13.064], [3.506, 7.876, 15.736], [7.894, 3.958, 13.792], [7.045, 0.458, 15.681], [9.372, 5.169, 14.485], [5.383, 9.758, 16.469], [0.174, 8.22, 12.273], [9.804, 3.887, 18.721], [7.142, 3.079, 12.177], [6.147, 4.193, 14.987], [3.369, 0.501, 18.274], [4.034, 6.007, 12.658], [9.384, 8.904, 18.717], [9.398, 8.271, 16.827], [0.366, 9.622, 16.332], [2.934, 5.899, 18.186], [2.645, 9.513, 16.914], [10.209, 6.453, 18.025]]}, "run_times": ["melt and quench of 2 cells with the learned potential PET-MAD, 64 runs (164 atoms): 2,432 to 6,068 s each on 4 vCPUs (AMD EPYC, Intel Xeon).", "r²SCAN relaxation, 117 runs (164 atoms): 139 to 2,108 s each on 16 vCPUs (AMD EPYC, Intel Xeon).", "HSE06 single point, 2 runs (164 atoms): 415 to 482 s each on 16 vCPUs (AMD EPYC)."]}